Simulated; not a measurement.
{"formula": "CoIr5", "space_group": "Amm2", "property": "altermagnetism and spin splitting", "method": {"name": "r²SCAN", "program": "dft", "known_error": "Its classing of a given order agreed with a second analysis for all 137 antiferromagnets in our tests, so it is as sure as the calculated order and structure."}, "notes": ["The values leave out spin–orbit coupling.", "The remaining notes are on the crystal's structure and ground state.", "r²SCAN puts the magnetic metals Cr, Fe and Co too low in energy beside many of their compounds, so one that has been made can seem unstable, most of all where that element is among its competing phases.", "r²SCAN can give a metal moments that are too large, or that the real one lacks, and can choose the wrong order."], "caution": "The crystal's structure or ground state is in some doubt; see the notes after the results.", "structure": {"cell": {"a": 4.338, "b": 2.717, "c": 14.057}, "sites": [["Co", "2a", 0, 0, 0], ["Ir", "2a", 0, 0, 0.3358], ["Ir", "2a", 0, 0, 0.6628], ["Ir", "2b", 0.5, 0, 0.1072], ["Ir", "2b", 0.5, 0, 0.4454], ["Ir", "2b", 0.5, 0, 0.7777]], "relaxed_in": "r²SCAN", "starting_structure": "a calculated one from the Alexandria database"}, "values": {"is_altermagnet": false, "largest_spin_moment_within_a_sphere_μB": 2.13}, "ground_state": {"method": "r²SCAN", "program": "dft", "energy_above_hull_meV_per_atom": 56, "magnetic_order": "antiferromagnetic"}, "notes_on_the_results": {"notes": ["In the calculated order, spins are parallel out to 6.95 Å, and opposed in all of the Co–Co pairs at 7.16 Å and in all at 8.12 Å. The real crystal's pattern can be another.", "It isn't an altermagnet, since a translation takes one spin's atoms to the other's, which makes the two spins' bands the same at every k-point. None of the orders that were searched is one.", "The remaining notes are on the crystal's structure and ground state.", "Another structure of this formula, one from Alexandria in space group Cmmm, lies 41 meV per atom below the crystal."]}}